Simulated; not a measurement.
{"formula": "Ti2Co2Zn", "space_group": "P4/mbm", "property": "relaxed structure and formation energy", "method": {"name": "r²SCAN", "program": "dft", "known_error": "On magnetic metals in our tests, it missed measured formation enthalpies by 0.08 eV per atom and volumes by 2% on average. Its competing phases and elements may have used any of our builds. Put on one zero, their energies agreed within 0.13 meV per atom in nine of ten, but about one magnetic run in fifty ended in another state."}, "notes": ["A learned potential took the relaxation's first steps, and DFT finished it. No distortion of lower symmetry was looked for, except any that an order of spins or orbitals brings, so the crystal may be unstable against one.", "The hull is built from a list of measured and predicted phases of these elements, in the same method. Most of those were relaxed by a learned potential and then loosely by DFT, which in a few left the potential's cell as it was.", "In our tests the cohesive energies of 22 transition metals missed by 0.4 eV per atom on average, and a compound carries its elements' errors in proportion.", "The states at the Fermi level are averaged over about 0.1 eV.", "The formation energy is relative to ω-Ti (lower in r²SCAN than its usual form), ferromagnetic fcc Co (lower in r²SCAN than its usual form) and hcp Zn.", "Our list of phases has no other structure of this formula, so none was compared.", "r²SCAN puts the magnetic metals Cr, Fe and Co too low in energy beside many of their compounds, so one that has been made can seem unstable, most of all where that element is among its competing phases. In our tests, the formation energies of CoSb, Co₂P, Zr₂Co, HfCo₂, FeGe, FeSi and Cr₃Si lay about 0.1 to 0.2 eV per atom above measured ones, but those of Pt's alloys with Cr or Fe (CrPt₃, FePt, FePt₃ and Fe₃Pt) lay about as far below.", "r²SCAN can give a metal moments that are too large, or that the real one lacks, and can choose the wrong order."], "structure": {"cell": {"a": 6.807, "c": 2.908}, "sites": [["Ti", "4g", 0.1623, 0.6623, 0], ["Co", "4h", 0.3635, 0.8635, 0.5], ["Zn", "2b", 0, 0, 0.5]], "relaxed_in": "r²SCAN", "before_relaxation": {"source": "a calculated one from the Alexandria database", "space_group": "P4/mbm", "cell": {"a": 6.879, "c": 2.888}, "sites": [["Ti", "4g", 0.1621, 0.6621, 0], ["Co", "4h", 0.364, 0.864, 0.5], ["Zn", "2b", 0, 0, 0.5]]}}, "values": {"formation_energy_eV_per_atom": -0.217, "energy_above_hull_meV_per_atom": 143, "cohesive_energy_eV_per_atom": 4.28, "band_gap_eV": 0.0, "states_at_fermi_level_per_eV_per_atom": 0.86, "unenhanced_sommerfeld_coefficient_mJ_per_K2_per_mol_of_atoms": 2.03, "density_g_per_cm3": 6.88, "volume_Å3_per_atom": 13.47, "magnetic_order": "antiferromagnetic", "kind_of_order_is_decided_in_this_method": true, "net_moment_μB_per_formula_unit": 0.0, "dimensions_of_bonding": 3, "is_polar": false, "nearest_neighbours_Å": {"Ti–Co": 2.42, "Co–Zn": 2.64}, "neighbours": {"Ti": "6 Co (2 at 2.42 and 4 at 2.51 Å), 3 Ti (2 at 2.91 and 1 at 3.13 Å) and 4 Zn at 2.94 Å", "Co": "6 Ti (2 at 2.42 and 4 at 2.51 Å), 3 Co (1 at 2.63 and 2 at 2.91 Å) and 2 Zn at 2.64 Å", "Zn": "4 Co at 2.64 Å, 2 Zn at 2.91 Å and 8 Ti at 2.94 Å"}, "lowest_mixture_of_other_formulas": [{"formula": "Ti3Co4Zn", "space_group": "R-3m", "share_of_atoms": 0.533, "formation_energy_eV_per_atom": -0.363, "structure_is_from": "Alexandria"}, {"formula": "TiCo", "space_group": "Pm-3m", "share_of_atoms": 0.267, "formation_energy_eV_per_atom": -0.408, "structure_is_from": "the Materials Project"}, {"formula": "TiZn2", "space_group": "P6_3/mmc", "share_of_atoms": 0.2, "formation_energy_eV_per_atom": -0.29, "structure_is_from": "the Materials Project"}], "energy_above_that_mixture_meV_per_atom": 143}, "run_times": {"relaxation_and_ground_state": ["The learned potential PET-OMat, first guess at the structure, which DFT may not use (10 atoms): 7 s on 4 vCPUs (Intel Xeon).", "r²SCAN single point, 12 runs: from 11 s (10 atoms, 252 k-points, light settings) to 78 s (20 atoms, 128 k-points, spin-polarised, light settings) on 4 vCPUs (AMD EPYC), summing to 5.6 min.", "r²SCAN single point, 6 runs (spin-polarised): from 7 s (20 atoms, 126 k-points, light settings) to 30 s (20 atoms, 160 k-points, light settings) on 16 vCPUs (AMD EPYC), summing to 1.8 min.", "r²SCAN relaxation, 4 runs (spin-polarised): from 12 s (10 atoms, 288 k-points, 6 steps) to 86 s (20 atoms, 144 k-points, 6 steps) on 16 vCPUs (AMD EPYC), summing to 3.0 min.", "r²SCAN relaxation (10 atoms, 288 k-points, 6 steps): 19 s on 4 vCPUs (AMD EPYC).", "r²SCAN single point with band energies (10 atoms, 600 k-points, bands at 278 k-points, spin-polarised): 26 s on 16 vCPUs (AMD EPYC).", "Together these used 1.8 vCPU-hours."]}}